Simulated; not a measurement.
{"step": "SiCl3N(CH3)2* → N(CH3)2* + SiCl3*", "face": "tetragonal MoSi₂(112)", "about": "Part of a network of reactions for the thermal atomic layer deposition of MoSi2 on itself. The slab was cut from the crystal at rev-vdW-DF2's lattice (a = 3.215, c = 7.867 Å), and is 8.3 Å thick, with its lowest 57% of atoms held and Si outermost. In rev-vdW-DF2 it had the lowest surface energy of 19 endings of 9 low-index faces that aren't polar, each in its smallest cell, at chemical potentials midway between those of the film's equilibria with its two neighbouring solids. In rev-vdW-DF2's tests of this slab with Cl, CO and an adatom, a finer k-mesh than the energies' moved an energy of adsorption by up to 0.02 eV (1.8%), a wider cell (where the site was the same) by 0.03 eV (2.3%), and more held layers by 0.09 eV (7.4%), where the percentages are of those energies' mean size. Its outer atoms shift off their symmetric places, in patterns that lie within 0.02 eV a cell of one another. The film is taken to be this form of the crystal, though it may grow in another, or be amorphous.", "method": "Plane-wave PAW DFT in our DFT code. rev-vdW-DF2 made the structures and vibrations, from starts that learned potentials proposed, and r²SCAN+rVV10, optB88-vdW and RPBE are single points on those structures. optB88-vdW is close kin to rev-vdW-DF2, so their agreement shows little, and RPBE has no dispersion, so it binds large fragments too weakly. A star marks what is adsorbed. Each fragment is alone in its cell on a clean face, where a film that grows is crowded and rough. Energies are electronic, with no zero-point energy unless they say so. The slab is Mo24Si60, with its lowest 48 atoms held, in a cell of 1.24 nm² by 27.5 Å, with a dipole correction. Its k-mesh is 2×2 shifted for structures and 3×3 for energies, which are extrapolated from a Gaussian smearing of 0.2 eV. Each energy had a search for lower electronic states. rev-vdW-DF2's also tested for a magnet, and the other methods have spin only where it found one. Wavenumbers are with the slab held still, so by the reduced mass the stretch of a bond to one of its atoms is too low, by up to about half where that atom is much the lighter. Reactants and products are each at their lowest found, and apart, from runs that aren't among those timed here. For a metal complex that any cycle doses, a whole silane, H2, O2, O3 and N2O, that is only among the forms in which it lands from the gas. Free molecules and solids were relaxed in rev-vdW-DF2 too, in cells and meshes of their own, and each method has one cutoff for them and the slab. Atoms count as bonded within 1.22 times the sum of their covalent radii plus 0.1 Å, and hollows of different stacking aren't told apart.", "search": "The learned potential PET-MAD began 36 scans and 80 guesses with the bonds half made, and refined the lowest. Another learned potential climbed from 32 copies of the lowest tops. DFT tried 2 of the lowest paths, and a lower one may exist. Moves between sites and conformers are taken to be faster than the step. One calculator jumped between all these structures, which is the likely cause of any warning on its trajectory's energy.", "known_errors": ["Against 15 barriers of small molecules on Ru, Rh, Ir and NiAl, derived from measurements (three are those of functionals that match molecular beams, one of them RPBE), the mean absolute error was 0.41 eV (46% of the mean size) in rev-vdW-DF2, 0.50 (55%) in r²SCAN+rVV10, 0.35 (39%) in optB88-vdW and 0.16 (18%) in RPBE. On average rev-vdW-DF2 put the 7 from the gas 0.56 eV (77%) too low, the 5 splittings on the surface 0.29 eV (31%) too low and the 3 recombinations 0.28 eV (22%) too high. In rev-vdW-DF2, 29 differences between them of over 0.2 eV (0.87 on average) were 58% off, and 86% had the right sign. So rev-vdW-DF2 missed our pass mark (0.2 eV and 25%, with differences under 50% off and 85% right in sign). RPBE met it. Trends between faces are barely tested. No measured case had a halogen, a precursor or a large ligand, or was on Mo or a silicide.", "A random 162 steps were searched again on PET-MAD alone, about three times as hard and from another seed. In rev-vdW-DF2 its top was over 0.1 eV lower (about 14% of a typical barrier) in 24, and that much higher in 11. Only 10 of the lower ones were converged saddles that lead to the products, and those were at most 0.5 eV lower.", "As a test of the program alone, VASP made r²SCAN+rVV10 single points on the same structures for 1099 steps of smaller fragments without spin. Its barriers differed from our DFT code's by a mean 0.004 eV (0.6% of their mean size), and by at most 0.03."], "outcome": "On the lowest proposed path DFT couldn't converge this step's saddle, so the barrier is only an estimate, which may be too high or too low. The top is no stationary point: DFT relaxed it with its reacting coordinates held where PET-MAD's path was highest, and with springs on any other bond within the adsorbate that was about to part. ", "reaction_energy_eV": {"rev-vdW-DF2": -0.83, "r²SCAN+rVV10": -0.85, "optB88-vdW": -0.87, "RPBE": -1.28, "range": "0.45 eV, 47% of their mean size (0.04 eV without RPBE)", "signs": "agree"}, "in_rev-vdW-DF2": {"apart": {"SiCl3N(CH3)2*": "N to 1 Si", "N(CH3)2*": "N to 1 Si", "SiCl3*": "Si to 1 Si"}, "at_the_top": {"bonds_to_the_slab_Å": {"N5–Si(s)": [1.91]}, "own_bonds_Å": {"C1–N5": 1.49, "N5–C6": 1.49, "N5–Si10": 2.38, "Si10–Cl11": 2.04, "Si10–Cl12": 2.06, "Si10–Cl13": 2.04}, "bader_charge_e": -0.27, "bader_charges_e": {"C1": 0.27, "N5": -1.27, "C6": 0.27, "Si10": 2.42, "Cl11": -0.72, "Cl12": -0.71, "Cl13": -0.72}, "work_function_eV": {"clean": 4.58, "with_it": 3.86}, "largest_move_of_a_slab_atom_Å": 0.07, "wavenumbers_cm-1": "216i 29 44 45 71 75 82 86 142 163 187 201 231 252 255 272 327 395 460 556 590 852 990 1061 1098 1122 1193 1373 1394 1417 1426 1434 1444 2918 2920 2989 2991 3020 3026"}}, "notes": ["SiCl3N(CH3)2* is taken as it lands from the gas, with no full bond from its Si to the slab. A form with one may be much lower, and may be the one in which it lands on another face.", "In RPBE the reactant lies above the free molecule at this structure, so that method's rates here mean little."], "run_times": ["a search for a fragment's poses with the learned potential PET-MAD (97 atoms): 955 s on 16 vCPUs (AMD EPYC).", "a search for a step's saddles with the learned potential PET-MAD (97 atoms): 3,936 s on 16 vCPUs (AMD EPYC).", "rev-vdW-DF2 search for a saddle and its ends in our DFT code, with the learned potential PET-MAD choosing the steps, 2 runs (97 atoms): 827 to 4,553 s each on 16 vCPUs (AMD EPYC).", "rev-vdW-DF2 relaxation of a slab in our DFT code (84 atoms): 23 s on 16 vCPUs (AMD EPYC).", "rev-vdW-DF2 single point on a slab in our DFT code, with a search for lower electronic states, 3 runs (84 to 97 atoms): 18 to 394 s each on 16 vCPUs (AMD EPYC).", "r²SCAN+rVV10 single point on a slab in our DFT code, with a search for lower electronic states, 2 runs (84 to 97 atoms): 123 to 244 s each on 16 vCPUs (AMD EPYC).", "optB88-vdW single point on a slab in our DFT code, with a search for lower electronic states, 2 runs (84 to 97 atoms): 34 to 56 s each on 16 vCPUs (AMD EPYC).", "RPBE single point on a slab in our DFT code, with a search for lower electronic states, 2 runs (84 to 97 atoms): 23 to 50 s each on 16 vCPUs (AMD EPYC).", "searches for saddles and their ends with a learned potential, and not DFT (97 atoms): 34 s on one shared H100.", "rev-vdW-DF2 force constants of an adsorbate by finite differences in our DFT code, 3 runs (97 atoms): 459 to 688 s each on 16 vCPUs (AMD EPYC, Intel Xeon)."]}